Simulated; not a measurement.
{"property": "adsorption energy", "adsorbate": "N2H4", "adsorbate_name": "hydrazine", "adsorbate_formula": "H4N2", "surface": "bare Ta(110)", "series": ["Adsorption of N2H4 on the close-packed faces of bare metals, changing the metal"], "definition": "The energy of the slab with one adsorbate, less those of the relaxed clean slab and the free adsorbate, so that a negative one means binding. It has no zero-point, thermal or spin–orbit term.", "method": "Plane-wave PAW DFT, with a dipole correction and Gaussian smearing of 0.2 eV, extrapolated to none. r²SCAN+rVV10 relaxed the slabs at a cutoff of 570 eV with a shifted 3×3 mesh. rev-vdW-DF2, vdW-DF2 and RPBE each relaxed the lowest structure and its references again, with no search of its own (so a looser form may be lower in it) and with the slab scaled to its own lattice, at 510 eV (570 for vdW-DF2). The free adsorbate is in a box, at Γ with 0.01 eV of smearing. The DFT code's cutoffs are the middle of a smooth edge, and its single points have its search for lower electronic states. The slab's runs have no spin.", "slab": "The slab was cut from the bulk crystal, with 4 atomic layers. The lowest 2 are held at the bulk's places. Its cell has 64 Ta, and one adsorbate on one side, which is 0.81 per nm².", "search": "The learned potential PET-MAD with D3 and another learned potential proposed poses from 208 starts and 48 further moves. DFT took a few steps in 10 trials, and went on to relax 4. The search was for the whole molecule, and didn't look for its reactions, whose products may lie much lower. Starts were put in contact, so a barrier may lie between the gas and a structure here.", "known_errors": "Against 16 measured energies of NH₃ and small organic molecules on Cu, Ag, Au and Pt, r²SCAN+rVV10 failed our check. It missed them by 0.22 eV on average (31% of their mean), always binding too strongly, and changes between like cases by 0.22 eV (42%). The other methods' errors in the energies were 11% in rev-vdW-DF2, 34% in vdW-DF2 and 55% in RPBE (4 cases). Against the RPA on its own structures, on Cu, Ru, Mo and TiN, r²SCAN+rVV10 bound molecules more strongly by 0.42 eV on average (44%, in 38 cases), and atoms and radicals by 0.45 eV (12%, in 17). rev-vdW-DF2 did so by 21% and 13%. In 70 random cases, two searches that were at least as thorough as this one differed by over 0.05 eV in five (by up to 1.2 eV, or about 50%), and in a sixth only one of them found a minimum with the molecule whole. So a lower structure is missed in a few per cent or more. In 25 cases, 1.3 to 2 times the area moved the energy by 0.02 eV on average (1%), and 0.19 at most. On ten metallic faces two more held layers moved CO's and O's energies by 0.06 eV on average (2%), and by 0.13 at most.", "adsorption_energy_eV": {"r²SCAN+rVV10": -1.89, "rev-vdW-DF2": -1.65, "vdW-DF2": -1.2, "RPBE": -0.97}, "agreement": "The 4 functionals agree on the sign. They span 0.92 eV, or 49% of r²SCAN+rVV10's value.", "log10_of_the_desorption_rate_per_s": {"about": "Only an estimate, which takes the binding energy for the barrier. Its prefactor of 1e15 per second is assumed, and could be off by two or three powers of ten. Each 0.1 eV of error in the energy is about another, and r²SCAN+rVV10 mostly binds too strongly, so the true rate is probably higher, and may lie outside the range. A reaction may come first.", "150 °C": {"r²SCAN+rVV10": -8, "range_over_the_functionals": [-8, 3]}, "300 °C": {"r²SCAN+rVV10": -2, "range_over_the_functionals": [-2, 6]}}, "in_r²SCAN+rVV10": {"geometry": {"about": "A bond here is a distance within 0.4 Å of the sum of two covalent radii, or 0.3 Å with H.", "binding": "2 of its N are each bonded to 1 Ta of the surface.", "bonds_to_the_surface": {"adsorbate N (which had bonds to 2 H and 1 N) to surface Ta": {"ang": [2.34, 2.34], "bond_index_ICOBI": [0.34, 0.34]}}, "height_of_its_lowest_N_over_the_outermost_Ta_ang": 2.32, "its_most_changed_bonds_free_and_adsorbed_ang": {"N–N": [[1.434, 1.462]], "N–H": [[1.011, 1.02], [1.011, 1.02], [1.015, 1.021], [1.015, 1.021]]}, "largest_move_in_the_slab_but_for_H_ang": {"Ta": 0.16}, "shortest_distance_to_its_periodic_images_ang": 8.95}, "parts_of_the_energy_eV": {"straining_the_slab": 0.2, "straining_the_adsorbate": 0.23, "joining_the_two_in_those_shapes": -2.32}, "rVV10's_term_within_the_whole_eV": -0.27, "bader_charges_e": {"net_on_the_adsorbate's_atoms": -0.02, "at_its_closest_bonds_before_and_after": {"adsorbate N (which had bonds to 2 H and 1 N)": [-0.69, -0.82], "surface Ta": [-0.13, 0.16]}}, "dipole_of_the_free_adsorbate_debye": 1.91, "work_function_clean_and_covered_eV": [4.98, 3.86], "d_band_centre_of_the_clean_site_from_the_fermi_level_eV": {"Ta": 1.24}, "vibrations": {"about": "Harmonic and unscaled. The slab is fixed. Modes against the surface are rough, and those under 100 cm⁻¹ aren't listed.", "free_per_cm": [3555, 3549, 3451, 3439, 1686, 1671, 1332, 1302, 1119, 990, 799, 427], "adsorbed_per_cm": [3453, 3445, 3359, 3353, 1585, 1581, 1359, 1199, 1102, 1071, 905, 478, 452, 360, 299, 157, 135], "change_of_zero_point_energy_on_adsorption_eV": 0.07}, "other_relaxed_structures": [{"binding": "1 of its N is bonded to 1 Ta of the surface.", "closest_bonds": ["adsorbate N (which had bonds to 2 H and 1 N) to surface Ta, 2.27 Å"], "energy_from_the_same_zero_eV": -1.42}], "structure": {"about": "In Å, from the slab's nearest atom, with z along the outward normal.", "cell_ang": [[11.41, 0.0, 0.0], [-3.803, 10.757, 0.0], [0.0, 0.0, 24.0]], "adsorbate": ["N -0.49 2.13 2.19", "N -0.47 0.67 2.19", "H -1.10 2.49 2.92", "H 0.46 2.44 2.38", "H -1.43 0.36 2.38", "H 0.14 0.31 2.92"], "nearest_atoms_of_the_slab": ["Ta 0.00 0.00 0.00", "Ta -0.97 2.80 0.00", "Ta -2.92 0.06 -0.20", "Ta 1.95 2.74 -0.20", "Ta -1.89 -2.63 -0.15", "Ta 0.93 5.43 -0.15", "Ta -3.80 2.76 -0.15", "Ta 2.84 0.04 -0.15", "Ta -1.91 5.43 -0.14", "Ta 0.94 -2.62 -0.14"]}}, "as_the_other_functionals_relaxed_it": {"rev-vdW-DF2": {"lattice_longer_by_percent": 0.2, "bond_from_its_N_to_Ta_ang": 2.35}, "vdW-DF2": {"lattice_longer_by_percent": 2.7, "bond_from_its_N_to_Ta_ang": 2.43}, "RPBE": {"lattice_longer_by_percent": 1.4, "bond_from_its_N_to_Ta_ang": 2.4}}, "orbital_levels_from_the_vacuum_eV": {"about": "An empty level within 1.2 eV of the vacuum is left out.", "r²SCAN+rVV10": {"free_adsorbate": {"highest_filled": -6.03}}}, "runs_below": "They are those on the slab with its adsorbate, and any that ran out of memory. The references' had like inputs, and are left out with their warnings. The first steps were stopped after six on purpose, which the DFT code can call a failure.", "run_times": ["relaxations with a learned potential, and not DFT (70 atoms): 18 s on one shared H100.", "search for poses with the learned potential PET-MAD-S 1.6.0 and D3 (70 atoms): 496 s on 16 vCPUs (AMD EPYC).", "run in the DFT code that needed more memory, 11 runs: 177 to 841 s each on 8 vCPUs (AMD EPYC, Intel Xeon).", "r²SCAN+rVV10 first steps from several poses in the DFT code, 3 runs (70 atoms): 824 to 3,049 s each on 16 vCPUs (AMD EPYC, Intel Xeon).", "r²SCAN+rVV10 relaxation, 2 runs (70 atoms): 399 to 450 s each on 16 vCPUs (AMD EPYC, Intel Xeon).", "r²SCAN+rVV10 forces at displaced structures, for vibrations, in the DFT code (70 atoms): 8,069 s on 16 vCPUs (Intel Xeon).", "r²SCAN+rVV10 single point (70 atoms): 624 s on 16 vCPUs (AMD EPYC).", "r²SCAN+rVV10 single point, 2 runs (70 atoms): 959 to 960 s each on 8 vCPUs (AMD EPYC, Intel Xeon).", "rev-vdW-DF2 relaxation (70 atoms): 608 s on 8 vCPUs (AMD EPYC).", "rev-vdW-DF2 single point (70 atoms): 328 s on 8 vCPUs (Intel Xeon).", "vdW-DF2 relaxation (70 atoms): 274 s on 16 vCPUs (Intel Xeon).", "vdW-DF2 single point (70 atoms): 372 s on 8 vCPUs (Intel Xeon).", "RPBE relaxation (70 atoms): 542 s on 8 vCPUs (Intel Xeon).", "RPBE single point (70 atoms): 258 s on 8 vCPUs (AMD EPYC)."]}